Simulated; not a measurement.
{"formula": "Mg2PdSn2", "space_group": "I4_1/amd", "property": "electric field gradients and quadrupole couplings", "method": {"name": "r²SCAN", "program": "our DFT code", "known_error": "In our tests on 74 crystals, 83 quadrupole couplings of various elements lay typically 10% from the measured ones, and within 25% four times in five, though small ones can be far off."}, "notes": ["The gradients are for atoms at rest. Vzz is the tensor's principal value of largest size. A coupling is the size of eQVzz/h, for the isotope's tabulated quadrupole moment Q (Stone, IAEA, INDC(NDS)-0833, 2021).", "Spin–orbit coupling is left out, which can move the gradients at and beside Sn. In our tests it moved some heavy elements' by next to nothing, and Bi's in Bi₂Se₃ by over half.", "The gradient at Pd is what is left of large parts that cancel. In our repeats of gradients over 0.3 × 10²¹ V/m² that passed our other checks, our DFT code's and VASP's sizes differed by over a quarter at 3 of 36 sites of Pd and 12 of 55 of Pt.", "The remaining notes are on the crystal's structure and ground state.", "r²SCAN puts grey tin, the reference for Sn, about 0.1 eV per atom too far below white tin, the metal (against the real difference in Mehl et al., arXiv:2010.07168). So a metal's formation energy can be about 0.1 eV too high for each Sn atom, as our fit to measured intermetallics also finds, with a wide scatter. That changes its energy above the hull only where elemental Sn is a competing phase."], "caution": "Some of these results are doubtful; see the notes after them.", "values": {"sites": {"Mg": {"Vzz_1e21_V_per_m2": 1.57, "asymmetry": 0.78, "Vzz_axis": "at right angles to c", "isotope": "25Mg", "quadrupole_coupling_size_MHz": 7.58, "highest_NQR_line_MHz": 2.08}, "Pd": {"Vzz_1e21_V_per_m2": 1.25, "asymmetry": 0.0, "isotope": "105Pd", "quadrupole_coupling_size_MHz": 19.9, "highest_NQR_line_MHz": 5.97}, "Sn": {"Vzz_1e21_V_per_m2": 17.1, "asymmetry": 0.33}}}, "structure": {"origin_choice": 2, "cell": {"a": 4.672, "c": 19.658}, "sites": [["Mg", "8e", 0, 0.25, 0.0527], ["Pd", "4a", 0, 0.75, 0.125], ["Sn", "8e", 0, 0.25, 0.2009]], "relaxed_in": "r²SCAN", "starting_structure": "a guess, made by putting other elements into another crystal's structure, and relaxing or resizing it with learned potentials"}, "ground_state": {"method": "r²SCAN", "program": "our DFT code", "energy_above_hull_meV_per_atom": 19, "magnetic_order": "none"}, "notes_on_the_results": {"notes": ["At Pd and Sn, a coarser mesh of k-points may change the gradient by up to a quarter, or by 0.04 × 10²¹ V/m² where it is small.", "The remaining notes are on the crystal's structure and ground state.", "Learned potentials relaxed some other structures of this formula and put them higher, and DFT didn't calculate them, so one may still be lower."]}, "run_times": {"this_property": ["Our DFT code, r²SCAN single point with electric field gradients, 2 runs (10 atoms): 9 s (1,125 k-points) and 12 s (1,944 k-points) on 16 vCPUs (AMD EPYC)."]}}